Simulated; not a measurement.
{"formula": "SnVSe2", "space_group": "P-6m2", "property": "altermagnetism and spin splitting", "method": {"name": "r²SCAN", "program": "our DFT code", "known_error": "Its classing of a given order agreed with a second analysis for all 137 antiferromagnets in our tests, so it is as sure as the calculated order and structure."}, "notes": ["The values leave out spin–orbit coupling.", "The remaining notes are on the crystal's structure and ground state.", "Without a U, r²SCAN can turn an insulating sulfide or selenide with moments into a metal, as r²SCAN did GaV₄S₈ in our tests, though most such metals had no gap in HSE06 either.", "r²SCAN can give a metal moments that are too large, or that the real one lacks, and can choose the wrong order."], "caution": "The crystal's structure or ground state is in some doubt; see the notes after the results.", "values": {"is_altermagnet": false, "largest_spin_moment_within_a_sphere_μB": 1.2}, "structure": {"cell": {"a": 3.409, "c": 8.969}, "sites": [["Sn", "1a", 0, 0, 0], ["V", "1d", "1/3", "2/3", 0.5], ["Se", "2g", 0, 0, 0.3284]], "relaxed_in": "r²SCAN", "starting_structure": "a calculated one from the Alexandria database"}, "ground_state": {"method": "r²SCAN", "program": "our DFT code", "energy_above_hull_meV_per_atom": 134, "magnetic_order": "antiferromagnetic"}, "repeats": [{"of": "an analysis of altermagnetism", "report": ["VASP calculated it again in r²SCAN, from its magnetic order and with no atom moved. The largest moment in an atom's sphere is 1.21 μB, where it was 1.20.", "Spin symmetry: it isn't an altermagnet, since a translation takes one spin's atoms to the other's, which makes the two spins' bands the same at every k-point. None of the orders that the ground state searched is one.", "VASP made no search of its own for magnetic orders."], "run_times": {"this_calculation": ["VASP, r²SCAN single point (8 atoms, 24 k-points, spin-polarised, light settings): 3.8 min on 4 vCPUs (AMD EPYC).", "VASP, r²SCAN single point (8 atoms, 270 k-points, spin-polarised): 5.3 min on 16 vCPUs (AMD EPYC).", "Together these used 1.7 vCPU-hours."]}}], "notes_on_the_results": {"notes": ["In the calculated order, spins are opposed in 2/3 of the V–V pairs at 3.41 Å. The real crystal's pattern can be another.", "It isn't an altermagnet, since a translation takes one spin's atoms to the other's, which makes the two spins' bands the same at every k-point. None of the orders that were searched is one.", "The remaining notes are on the crystal's structure and ground state.", "In its magnetic order, a distortion strains the crystal by up to 0.9% and shifts atoms by up to 0.03 Å, which is averaged out in the structure that is given."]}}